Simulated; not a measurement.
{"formula": "CdZnTe2", "space_group": "Cm", "property": "Seebeck coefficient against doping and temperature", "of": {"carriers": "electrons"}, "method": {"name": "Boltzmann equation at a constant relaxation time, on r²SCAN's bands with spin–orbit coupling and without rVV10", "program": "The DFT code and BoltzTraP2 26.3.1", "known_error": "In our only tests with gaps over 1 eV in r²SCAN, on three oxides and TiCoSb, whose gaps reach 2.2 eV, it fell short of all 14 measured coefficients, typically by a third."}, "notes": ["BoltzTraP2 interpolated the bands from 190 k-points that symmetry leaves distinct, and misses further points near the edges by about 1 meV.", "Each mass is that of one parabolic band with as many electrons and the same conductivity or Seebeck coefficient.", "The values without an axis are for grains of all orientations side by side. In so low a symmetry the axes are the conductivity's principal ones, which are found anew at each doping and temperature.", "While one sign of carrier conducts, the coefficient depends on how the relaxation time changes with energy, and not on its length. The second set of values has scattering in proportion to the density of states, which in doped crystals missed measurements by more, nearly always falling short, and sometimes had the wrong sign.", "Doping only moves the Fermi level in the static crystal's bands, which is crude at 10²¹ per cm³. Phonon drag and polarons are left out, and whether the crystal can be so doped or so heated isn't calculated.", "The remaining notes are on the crystal's structure and ground state.", "The gap in r²SCAN+rVV10 is typically 20 to 30% too narrow, by our tests.", "With spin–orbit coupling a gap in r²SCAN+rVV10 is usually too narrow, so it needn't be nearer the real one than the gap without."], "caution": "Some of these results are doubtful; see the notes after them.", "structure": {"cell": {"a": 16.469, "b": 4.433, "c": 7.714, "beta": 117.39}, "sites": [["Cd", "2a", 0, 0, 0], ["Cd", "2a", 0.2414, 0, 0.9093], ["Zn", "2a", 0.4921, 0, 0.4873], ["Zn", "2a", 0.7496, 0, 0.4172], ["Te", "2a", 0.0501, 0, 0.6985], ["Te", "2a", 0.3097, 0, 0.3185], ["Te", "2a", 0.5676, 0, 0.248], ["Te", "2a", 0.8088, 0, 0.7966]], "relaxed_in": "r²SCAN+rVV10", "starting_structure": "a calculated one from the Alexandria database"}, "values": {"net_doping_per_cm3": [1e+18, 1e+19, 1e+20, 1e+21], "seebeck_coefficient_microvolt_per_K": {"300 K": [-213, -71, -26, null], "600 K": [-303, -132, -55, null], "900 K": [-363, -182, -87, null]}, "seebeck_coefficient_with_scattering_by_density_of_states_microvolt_per_K": {"300 K": [-163, -37, 24, null], "600 K": [-244, -78, 21, null], "900 K": [-295, -115, 12, null]}, "seebeck_coefficient_by_axis_microvolt_per_K": {"best conducting": {"300 K": [-213, -72, -19, null], "600 K": [-303, -132, -68, null], "900 K": [-361, -179, -107, null]}, "second": {"300 K": [-213, -72, -32, null], "600 K": [-304, -133, -42, null], "900 K": [-367, -188, -71, null]}, "third": {"300 K": [-212, -71, -26, null], "600 K": [-302, -130, -53, null], "900 K": [-362, -181, -80, null]}}, "conductivity_over_relaxation_time_1e18_per_ohm_m_s": {"300 K": [0.24, 2.1, 13, null], "600 K": [0.22, 2.0, 12, null], "900 K": [0.2, 1.8, 12, null]}, "conductivity_over_relaxation_time_by_axis_1e18_per_ohm_m_s": {"best conducting": {"300 K": [0.27, 2.4, 14, null], "600 K": [0.25, 2.3, 13, null], "900 K": [0.22, 2.0, 13, null]}, "second": {"300 K": [0.24, 2.1, 13, null], "600 K": [0.21, 2.0, 13, null], "900 K": [0.19, 1.8, 12, null]}, "third": {"300 K": [0.22, 1.9, 11, null], "600 K": [0.2, 1.8, 11, null], "900 K": [0.18, 1.6, 10, null]}}, "undoped_seebeck_coefficient_microvolt_per_K": {"600 K": -734, "900 K": -480}, "undoped_seebeck_coefficient_with_scattering_by_density_of_states_microvolt_per_K": {"600 K": -1009, "900 K": -676}, "undoped_seebeck_coefficient_by_axis_microvolt_per_K": {"best conducting": {"600 K": -818, "900 K": -524}, "second": {"600 K": -649, "900 K": -448}, "third": {"600 K": -728, "900 K": -461}}, "undoped_conductivity_over_relaxation_time_1e18_per_ohm_m_s": {"600 K": 2.4e-05, "900 K": 0.0022}, "undoped_conductivity_over_relaxation_time_by_axis_1e18_per_ohm_m_s": {"best conducting": {"600 K": 2.6e-05, "900 K": 0.0024}, "second": {"600 K": 2.4e-05, "900 K": 0.0022}, "third": {"600 K": 2.1e-05, "900 K": 0.002}}, "undoped_carriers_of_each_sign_per_cm3": {"600 K": 91000000000000.0, "900 K": 9300000000000000.0}, "fermi_level_above_the_conduction_band_bottom_eV": {"300 K": [0.01, 0.14, 0.49, null], "600 K": [-0.05, 0.12, 0.47, null], "900 K": [-0.13, 0.08, 0.44, null]}, "conductivity_mass_in_electron_masses": {"300 K": [0.12, 0.13, 0.22, null], "600 K": [0.13, 0.14, 0.23, null], "900 K": [0.14, 0.15, 0.24, null]}, "seebeck_mass_in_electron_masses": {"300 K": [0.11, 0.11, 0.18, null], "600 K": [0.11, 0.12, 0.2, null], "900 K": [0.12, 0.13, 0.22, null]}, "highest_power_factor_over_relaxation_time_1e10_W_per_m_K2_s": {"300 K": 1.3, "600 K": 4.2, "900 K": 10}, "doping_at_that_power_factor_per_cm3": {"300 K": 3e+18, "600 K": 1e+20, "900 K": 1e+20}, "seebeck_coefficient_at_that_power_factor_microvolt_per_K": {"300 K": -136, "600 K": -55, "900 K": -85}, "with_a_coefficient_of_at_least_100_microvolt_per_K": {"highest_power_factor_over_relaxation_time_1e10_W_per_m_K2_s": {"600 K": 3.5, "900 K": 7.0}, "doping_at_that_power_factor_per_cm3": {"600 K": 1e+19, "900 K": 5e+19}, "seebeck_coefficient_at_that_power_factor_microvolt_per_K": {"600 K": -134, "900 K": -100}}, "gap_of_these_bands_eV": 1.2}, "ground_state": {"method": "r²SCAN+rVV10", "program": "dft", "energy_above_hull_meV_per_atom": 19, "magnetic_order": "none"}, "notes_on_the_results": {"notes": ["The bands have a gap of 1.20 eV, against a gap of 1.44 eV without spin–orbit coupling.", "Within 0.3 eV of their bottom, the conduction bands have minima at Γ (one valley).", "The undoped values hang on the gap, and the coefficient above all on the assumption that electrons and holes have the same relaxation time. At 600 and 900 K they hold only for a perfect crystal, since a real one's defects can outnumber so few carriers. At 600 K the coefficient can be tens of μV/K off, since the sums count no state over 18 kT from the Fermi level. At 300 K the gap is too wide for the sums to give them.", "A null Seebeck coefficient at one doping is where the Fermi level would lie over 0.5 eV beyond the gap, which wasn't calculated.", "The highest power factor is sought among the dopings of 10¹⁷ to 10²¹ per cm³ that give the coefficient the carriers' own sign, and leave the Fermi level within 0.5 eV of the gap. At 600 and 900 K it is still rising at one of those limits. At 600 and 900 K its coefficient is under 100 μV/K in size, so the carriers' own conduction of heat would leave a poor thermoelectric.", "The remaining notes are on the crystal's structure and ground state.", "Another structure of this formula, one from the Materials Project in space group I-42d, lies 15 meV per atom below the crystal."]}, "run_times": {"this_property": ["r²SCAN single point, 2 runs (8 atoms): 11 s (45 k-points) and 26 s (160 k-points) on 4 vCPUs (AMD EPYC).", "r²SCAN single point with band energies, 2 runs (8 atoms, 45 k-points): 12 s (bands at 5 k-points) and 32 s (bands at 92 k-points) on 4 vCPUs (AMD EPYC).", "r²SCAN+SOC single point with band energies, 4 runs (8 atoms, 45 k-points): from 20 s (bands at 41 k-points) to 33 s (bands at 74 k-points) on 16 vCPUs (AMD EPYC), summing to 1.8 min.", "BoltzTraP2, band interpolation and Boltzmann transport (8 atoms, 16 bands, 190 irreducible k-points): 20 s on 4 vCPUs (AMD EPYC).", "BoltzTraP2, band interpolation and search for valleys (8 atoms, 16 bands, 190 irreducible k-points): 10 s on 4 vCPUs (AMD EPYC).", "Together these used 36 vCPU-minutes."]}}